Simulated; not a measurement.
{"material": "YGa on O-terminated diamond(111)", "family": "contacts to diamond", "design": {"semiconductor": "diamond", "face": "(111)", "contact": "YGa", "termination": "O"}, "name": "YGa on O-terminated diamond(111)", "semiconductor": "diamond", "semiconductor_face": "(111)", "contact": "YGa", "contact_structure": "relaxed from COD 2310244", "contact_space_group": "Cmcm", "spin": "none, so any magnetic order is left out", "terminating_element": "O", "segregated_element": null, "method": "Periodic cells of alternating semiconductor and contact, each with two interfaces and its own orientation of the contact, which takes the strain. The learned potential PET-MAD chose each cell's endings and arrangement. Our DFT code then relaxed all but the semiconductor's middle in r²SCAN (PAW, 480 eV). A barrier joins r²SCAN's Fermi level to the bulk's HSE06 band edges through the electrostatic potential in that middle, with spin–orbit coupling in the valence edge. It and the interface energy are means of the cell's two interfaces. The interface energy is against the bulk semiconductor and the strained contact, whose strain energy is the learned potential's, at the chemical potentials given, which are in the middle of any range that is left free, and against the pure element for any added atoms. That with no reservoir has each cell at the potentials that favour it least, of those that the two crystals allow. A relaxation has settled once its forces are under 0.12 eV/Å and the next step promises under 0.03 eV, or once they are under 0.35 eV/Å and two steps have gained under 0.03 eV.", "check_against_measurements": {"summary": "This method failed its comparison with measurements on such contacts. Against published hole barriers of 38 contacts on bare or terminated diamond, it was 0.62 eV off (root mean square), and 0.31 eV too high on average. The difference between two contacts or terminations was 0.66 eV off, which ties with the 0.67 eV of predicting none. Compounds and interface energies are unchecked. That comparison came before terminated faces were made to keep their order, and a rerun of most of those cases was no better. The calculated gap is 5.30 eV, against a measured 5.47 (as quoted by Baumann and Nemanich, Journal of Applied Physics 83, 2072, 1998). So these values are this method's, and aren't known to be a real contact's.", "properties": {}}, "notes": ["with one cell, the barrier is that of the arrangement found, and another search could give a different one", "the interface energy includes the added atoms' binding, against their own gas or crystal, so it can be negative", "every interface is clean and at 0 K; the search lets the outer 3 to 4 Å of each crystal mix, which for a reactive metal can take up most or all of the contact, as that may be only 11 Å thick", "the search is short and can miss the lowest arrangement, and the barriers have no image lowering or band bending", "the k-mesh is shifted to leave out the zone's centre, so states at a band's very edge aren't sampled; a negative barrier means that the Fermi level lies in the band, and its size is rough", "VASP supplied the band edges' small steps from the k-mesh to the true extrema, and the spin–orbit shift", "each face has one terminating atom for each of its outer atoms, and the search favoured arrangements that keep that layer on it under the contact"], "electron_barrier_eV": 3.94, "hole_barrier_eV": 1.36, "hse06_band_gap_eV": 5.3, "interface_energy_J_per_m2": -5.26, "interface_energy_with_no_reservoir_J_per_m2": -5.26, "values_are": "means over the cells", "cells_without_a_result": 0, "barrier_standard_error_eV": 0.52, "barrier_standard_error_is": "from the 0.52 eV by which such a contact's cells usually scatter", "chemical_potentials_against_the_elements_eV": {"C": 0.0, "Y": -0.78, "Ga": -0.78}, "cells": [{"contact_face": "(010)", "contact_strains_percent": [3.2, 0.4], "area_angstrom2": 54.9, "formula": "C200Ga18O20Y18", "electron_barrier_eV": 3.94, "hole_barrier_eV": 1.36, "interface_energy_J_per_m2": -5.26, "k_mesh": [6, 2, 1], "largest_force_eV_per_angstrom": 0.139, "relaxation_settled": true, "thickest_mixed_layer_angstrom": 0.0, "contact_atoms": 36, "contact_atoms_over_3.6_angstrom_from_the_semiconductors": 24, "structure_from_the_learned_potential": {"lattice_angstrom": [[0.0, 4.361, 0.0], [-12.589, 0.0, 0.0], [4.598, -1.592, 38.263]], "species": ["Y", "Y", "Y", "Y", "Y", "Y", "Ga", "Ga", "Ga", "O", "O", "O", "O", "O", "O", "O", "O", "O", "O", "C", "C", "C", "C", "C", "C", "C", "C", "C", "C", "C", "C", "C", "C", "C", "C", "C", "C", "C", "C", "C", "C", "C", "C", "C", "C", "C", "C", "C", "C", "C", "C", "C", "C", "C", "C", "C", "C", "C", "C", "C", "C", "C", "C", "C", "C", "C", "C", "C", "C", "C", "C", "C", "C", "C", "C", "C", "C", "C", "C", "C", "C", "C", "C", "C", "C", "C", "C", "C", "C", "C", "C", "C", "C", "C", "C", "C", "C", "C", "C", "C", "C", "C", "C", "C", "C", "C", "C", "C", "C", "C", "C", "C", "C", "C", "C", "C", "C", "C", "C", "C", "C", "C", "C", "C", "C", "C", "C", "C", "C", "C", "C", "C", "C", "C", "C", "C", "C", "C", "C", "C", "C", "C", "C", "C", "C", "C", "C", "C", "C", "C", "C", "C", "C", "C", "C", "C", "C", "C", "C", "C", "C", "C", "C", "C", "C", "C", "C", "C", "C", "C", "C", "C", "C", "C", "C", "C", "C", "C", "C", "C", "C", "C", "C", "C", "C", "C", "C", "C", "C", "C", "C", "C", "C", "C", "C", "C", "C", "C", "C", "C", "C", "C", "C", "C", "C", "C", "C", "C", "C", "C", "C", "C", "C", "C", "C", "C", "C", "C", "C", "O", "O", "O", "O", "O", "O", "O", "O", "O", "O", "Ga", "Ga", "Ga", "Y", "Y", "Y", "Y", "Y", "Y", "Ga", "Ga", "Ga", "Ga", "Ga", "Ga", "Y", "Y", "Y", "Y", "Y", "Y", "Ga", "Ga", "Ga", "Ga", "Ga", "Ga"], "cartesian_positions_angstrom": [[-9.683, 1.163, -15.982], [-5.412, 1.163, -15.982], [-1.249, 1.138, -16.008], [-3.333, 3.364, -13.473], [-11.765, 3.369, -13.475], [-7.549, 3.164, -13.388], [-5.238, 1.272, -13.077], [-1.256, 0.945, -13.08], [-9.871, 1.275, -13.073], [-1.258, 2.358, -11.955], [-4.996, 4.228, -11.946], [-10.106, 4.229, -11.944], [-6.334, 2.193, -11.904], [-3.794, 2.11, -11.906], [-8.767, 2.194, -11.901], [-11.314, 2.114, -11.904], [-2.52, 0.072, -11.895], [-0.004, 0.064, -11.895], [-7.558, 0.081, -11.885], [-1.259, 2.216, -10.556], [-10.082, 4.338, -10.545], [-5.027, 4.34, -10.548], [-3.793, 2.167, -10.529], [-7.55, 0.014, -10.527], [-6.297, 2.178, -10.524], [-11.319, 2.166, -10.526], [-2.515, 0.027, -10.517], [-8.807, 2.171, -10.517], [-0.005, 0.02, -10.518], [-2.521, 2.916, -10.029], [-12.588, 2.913, -10.025], [-8.818, 0.715, -10.015], [-6.287, 0.726, -10.015], [-7.552, 2.906, -10.011], [-1.257, 0.749, -10.013], [-5.04, 2.904, -10.009], [-10.069, 2.9, -10.008], [-11.33, 0.724, -10.005], [-3.783, 0.726, -10.004], [-2.521, 2.91, -8.484], [-8.817, 0.722, -8.477], [-7.551, 2.901, -8.475], [-5.033, 2.904, -8.476], [-6.287, 0.719, -8.476], [-12.586, 2.91, -8.482], [-1.258, 0.74, -8.478], [-3.781, 0.728, -8.471], [-10.072, 2.905, -8.471], [-11.328, 0.723, -8.472], [-1.259, 3.637, -7.966], [-7.551, 1.446, -7.962], [-2.518, 1.457, -7.956], [-6.29, 3.628, -7.958], [-8.81, 3.629, -7.957], [-3.779, 3.636, -7.96], [-12.587, 1.458, -7.957], [-5.037, 1.455, -7.955], [-11.331, 3.633, -7.952], [-10.07, 1.451, -7.953], [-7.55, 1.45, -6.421], [-2.515, 1.456, -6.418], [-1.258, 3.634, -6.424], [-8.811, 3.628, -6.418], [-3.774, 3.631, -6.422], [-5.036, 1.454, -6.418], [-6.292, 3.635, -6.419], [0.006, 1.455, -6.418], [-10.07, 1.452, -6.416], [-11.325, 3.634, -6.413], [0.001, 4.36, -5.91], [-1.254, 2.18, -5.908], [-11.327, 2.181, -5.902], [-6.294, 2.182, -5.904], [-10.066, -0.001, -5.902], [-2.516, 4.36, -5.91], [-7.553, 4.357, -5.904], [-8.81, 2.176, -5.905], [-3.774, 2.179, -5.905], [-5.031, 4.36, -5.906], [-12.591, 0.002, -4.369], [-10.067, 4.357, -4.362], [-1.255, 2.181, -4.367], [-2.518, -0.0, -4.369], [-11.331, 2.176, -4.364], [-7.55, 4.36, -4.363], [-6.294, 2.181, -4.363], [-8.811, 2.18, -4.366], [-3.773, 2.183, -4.365], [-5.031, -0.0, -4.365], [-3.774, 0.729, -3.85], [-5.034, 2.907, -3.852], [-1.26, 0.727, -3.853], [-2.512, 2.908, -3.851], [-11.329, 0.722, -3.852], [0.002, 2.91, -3.854], [-8.809, 0.726, -3.85], [-10.072, 2.902, -3.851], [-6.29, 0.727, -3.852], [-7.553, 2.906, -3.851], [-3.777, 0.727, -2.313], [-5.036, 2.907, -2.313], [-1.259, 0.727, -2.313], [-2.518, 2.907, -2.313], [-11.33, 0.727, -2.313], [0.0, 2.907, -2.313], [-8.812, 0.727, -2.313], [-10.071, 2.907, -2.313], [-6.294, 0.727, -2.313], [-7.553, 2.907, -2.313], [-2.518, 1.454, -1.799], [-3.777, 3.634, -1.799], [0.0, 1.454, -1.799], [-1.259, 3.634, -1.799], [-10.071, 1.454, -1.799], [-11.33, 3.634, -1.799], [-7.553, 1.454, -1.799], [-8.812, 3.634, -1.799], [-5.036, 1.454, -1.799], [-6.294, 3.634, -1.799], [-2.518, 1.454, -0.257], [-3.777, 3.634, -0.257], [0.0, 1.454, -0.257], [-1.259, 3.634, -0.257], [-10.071, 1.454, -0.257], [-11.33, 3.634, -0.257], [-7.553, 1.454, -0.257], [-8.812, 3.634, -0.257], [-5.036, 1.454, -0.257], [-6.294, 3.634, -0.257], [-1.259, 2.18, 0.257], [-2.518, 4.361, 0.257], [-11.33, 2.18, 0.257], [0.0, 4.361, 0.257], [-8.812, 2.18, 0.257], [-10.071, 4.361, 0.257], [-6.294, 2.18, 0.257], [-7.553, 4.361, 0.257], [-3.777, 2.18, 0.257], [-5.036, 4.361, 0.257], [-1.259, 2.18, 1.799], [-2.518, 4.361, 1.799], [-11.33, 2.18, 1.799], [0.0, 4.361, 1.799], [-8.812, 2.18, 1.799], [-10.071, 4.361, 1.799], [-6.294, 2.18, 1.799], [-7.553, 4.361, 1.799], [-3.777, 2.18, 1.799], [-5.036, 4.361, 1.799], [0.0, 2.907, 2.313], [-1.259, 0.727, 2.313], [-10.071, 2.907, 2.313], [-11.33, 0.727, 2.313], [-7.553, 2.907, 2.313], [-8.812, 0.727, 2.313], [-5.036, 2.907, 2.313], [-6.294, 0.727, 2.313], [-2.518, 2.907, 2.313], [-3.777, 0.727, 2.313], [0.001, 2.909, 3.854], [-1.261, 0.727, 3.852], [-10.073, 2.909, 3.854], [-11.331, 0.725, 3.855], [-7.553, 2.91, 3.851], [-8.814, 0.728, 3.85], [-5.034, 2.906, 3.852], [-6.295, 0.725, 3.851], [-2.519, 2.908, 3.848], [-3.78, 0.726, 3.852], [-2.521, 1.455, 4.364], [-3.776, 3.633, 4.363], [-8.812, 3.636, 4.363], [-11.33, 3.633, 4.37], [-6.292, 3.633, 4.366], [-7.553, 1.456, 4.362], [-1.261, 3.634, 4.362], [-0.002, 1.453, 4.367], [-5.038, 1.453, 4.366], [-10.071, 1.454, 4.364], [-2.518, 1.456, 5.902], [-3.776, 3.639, 5.901], [-7.554, 1.457, 5.899], [-6.297, 3.637, 5.905], [-8.811, 3.633, 5.903], [-1.261, 3.634, 5.901], [-11.333, 3.629, 5.913], [-12.588, 1.449, 5.907], [-10.069, 1.448, 5.902], [-5.035, 1.462, 5.907], [-1.259, 2.183, 6.414], [-8.811, 2.18, 6.415], [-3.771, 2.187, 6.425], [-2.518, 0.003, 6.418], [-7.553, 4.368, 6.417], [-5.036, 0.005, 6.416], [-6.302, 2.184, 6.422], [-11.327, 2.166, 6.42], [-10.07, 4.356, 6.426], [-12.593, 4.357, 6.426], [-8.807, 2.185, 7.946], [-1.262, 2.187, 7.946], [-2.517, 0.005, 7.955], [-7.552, 0.009, 7.954], [-5.03, 0.001, 7.954], [-3.768, 2.186, 7.962], [-11.331, 2.165, 7.958], [-6.299, 2.193, 7.96], [-10.068, 4.357, 7.972], [-12.59, 4.359, 7.971], [-10.072, 2.887, 8.463], [-12.587, 2.891, 8.466], [-5.031, 2.896, 8.476], [-8.799, 0.744, 8.471], [-3.777, 0.73, 8.471], [-6.287, 0.734, 8.463], [-1.272, 0.745, 8.47], [-7.563, 2.932, 8.492], [-2.507, 2.93, 8.494], [-11.328, 0.693, 8.498], [-5.034, 2.841, 9.834], [-10.074, 2.841, 9.84], [-12.58, 2.847, 9.842], [-8.785, 0.796, 9.849], [-1.279, 0.794, 9.849], [-6.252, 0.721, 9.852], [-3.813, 0.717, 9.858], [-7.59, 3.045, 9.892], [-2.476, 3.047, 9.894], [-11.326, 0.558, 9.905], [-7.371, 1.636, 11.015], [-2.706, 1.637, 11.018], [-11.337, 1.965, 11.043], [-5.039, 4.113, 11.337], [-9.287, 3.922, 11.423], [-0.799, 3.915, 11.427], [-7.172, 1.733, 13.939], [-2.902, 1.733, 13.937], [-11.334, 1.76, 13.965], [-5.037, 3.901, 14.585], [-9.244, 3.923, 14.608], [-0.834, 3.924, 14.613], [-2.94, 3.924, 16.194], [-7.136, 3.924, 16.187], [-11.335, 3.922, 16.215], [-5.036, 1.743, 16.902], [-9.233, 1.745, 16.912], [-0.849, 1.746, 16.923], [-2.95, 3.923, 19.321], [-7.134, 3.922, 19.3], [-11.34, 3.922, 19.312], [-5.045, 1.738, 20.025], [-9.238, 1.741, 20.005], [-0.85, 1.738, 20.033], [-2.949, 1.76, 21.633], [-7.151, 1.738, 21.606], [-11.327, 1.734, 21.609]]}, "structure_relaxed_in_r2scan": {"lattice_angstrom": [[0.0, 4.361, 0.0], [-12.589, 0.0, 0.0], [4.612, -1.572, 38.331]], "species": ["Y", "Y", "Y", "Y", "Y", "Y", "Ga", "Ga", "Ga", "O", "O", "O", "O", "O", "O", "O", "O", "O", "O", "C", "C", "C", "C", "C", "C", "C", "C", "C", "C", "C", "C", "C", "C", "C", "C", "C", "C", "C", "C", "C", "C", "C", "C", "C", "C", "C", "C", "C", "C", "C", "C", "C", "C", "C", "C", "C", "C", "C", "C", "C", "C", "C", "C", "C", "C", "C", "C", "C", "C", "C", "C", "C", "C", "C", "C", "C", "C", "C", "C", "C", "C", "C", "C", "C", "C", "C", "C", "C", "C", "C", "C", "C", "C", "C", "C", "C", "C", "C", "C", "C", "C", "C", "C", "C", "C", "C", "C", "C", "C", "C", "C", "C", "C", "C", "C", "C", "C", "C", "C", "C", "C", "C", "C", "C", "C", "C", "C", "C", "C", "C", "C", "C", "C", "C", "C", "C", "C", "C", "C", "C", "C", "C", "C", "C", "C", "C", "C", "C", "C", "C", "C", "C", "C", "C", "C", "C", "C", "C", "C", "C", "C", "C", "C", "C", "C", "C", "C", "C", "C", "C", "C", "C", "C", "C", "C", "C", "C", "C", "C", "C", "C", "C", "C", "C", "C", "C", "C", "C", "C", "C", "C", "C", "C", "C", "C", "C", "C", "C", "C", "C", "C", "C", "C", "C", "C", "C", "C", "C", "C", "C", "C", "C", "C", "C", "C", "C", "C", "C", "C", "O", "O", "O", "O", "O", "O", "O", "O", "O", "O", "Ga", "Ga", "Ga", "Y", "Y", "Y", "Y", "Y", "Y", "Ga", "Ga", "Ga", "Ga", "Ga", "Ga", "Y", "Y", "Y", "Y", "Y", "Y", "Ga", "Ga", "Ga", "Ga", "Ga", "Ga"], "cartesian_positions_angstrom": [[-9.688, 1.166, -16.064], [-5.418, 1.166, -16.062], [-1.257, 1.114, -16.065], [-3.352, 3.362, -13.471], [-11.751, 3.364, -13.474], [-7.552, 3.158, -13.402], [-5.266, 1.273, -13.047], [-1.258, 0.923, -13.061], [-9.839, 1.274, -13.048], [-1.257, 2.353, -11.984], [-4.993, 4.222, -11.958], [-10.112, 4.22, -11.962], [-6.344, 2.215, -11.91], [-3.799, 2.1, -11.926], [-8.764, 2.218, -11.908], [-11.307, 2.102, -11.929], [-2.518, 0.054, -11.911], [0.0, 0.054, -11.914], [-7.557, 0.091, -11.915], [-1.257, 2.211, -10.568], [-10.08, 4.34, -10.554], [-5.027, 4.337, -10.55], [-3.79, 2.164, -10.535], [-7.555, 0.018, -10.546], [-6.301, 2.181, -10.523], [-11.319, 2.165, -10.538], [-2.514, 0.014, -10.524], [-8.806, 2.184, -10.519], [-0.001, 0.016, -10.528], [-2.52, 2.908, -10.034], [-12.585, 2.912, -10.035], [-8.818, 0.724, -10.026], [-6.291, 0.722, -10.027], [-7.552, 2.912, -10.01], [-1.257, 0.743, -10.027], [-5.038, 2.899, -10.012], [-10.072, 2.904, -10.013], [-11.328, 0.723, -10.014], [-3.778, 0.721, -10.012], [-2.52, 2.91, -8.483], [-8.816, 0.724, -8.48], [-7.552, 2.91, -8.474], [-5.035, 2.905, -8.475], [-6.29, 0.724, -8.481], [-12.586, 2.911, -8.485], [-1.257, 0.74, -8.482], [-3.78, 0.726, -8.474], [-10.07, 2.904, -8.474], [-11.327, 0.724, -8.476], [-1.258, 3.639, -7.974], [-7.552, 1.452, -7.967], [-2.518, 1.456, -7.966], [-6.292, 3.634, -7.962], [-8.812, 3.634, -7.96], [-3.779, 3.634, -7.964], [-12.585, 1.458, -7.966], [-5.037, 1.453, -7.961], [-11.328, 3.634, -7.961], [-10.071, 1.45, -7.96], [-7.553, 1.453, -6.424], [-2.514, 1.455, -6.423], [-1.258, 3.635, -6.428], [-8.812, 3.633, -6.42], [-3.773, 3.633, -6.423], [-5.035, 1.452, -6.421], [-6.294, 3.635, -6.422], [0.001, 1.454, -6.424], [-10.071, 1.453, -6.42], [-11.33, 3.633, -6.42], [-0.0, 4.362, -5.91], [-1.256, 2.182, -5.91], [-11.33, 2.18, -5.908], [-6.294, 2.18, -5.91], [-10.071, -0.001, -5.908], [-2.515, 4.361, -5.91], [-7.553, 4.361, -5.908], [-8.812, 2.179, -5.909], [-3.775, 2.18, -5.909], [-5.033, 4.359, -5.909], [-12.587, -0.002, -4.367], [-10.071, 4.36, -4.367], [-1.258, 2.18, -4.368], [-2.516, 0.0, -4.368], [-11.328, 2.179, -4.368], [-7.554, 4.361, -4.367], [-6.296, 2.18, -4.368], [-8.811, 2.178, -4.368], [-3.774, 2.179, -4.368], [-5.034, -0.0, -4.368], [-3.775, 0.726, -3.854], [-5.035, 2.906, -3.856], [-1.257, 0.726, -3.855], [-2.516, 2.908, -3.855], [-11.329, 0.727, -3.854], [0.002, 2.904, -3.855], [-8.812, 0.725, -3.853], [-10.069, 2.906, -3.855], [-6.294, 0.726, -3.855], [-7.554, 2.907, -3.854], [-3.777, 0.727, -2.313], [-5.036, 2.907, -2.313], [-1.259, 0.727, -2.313], [-2.518, 2.907, -2.313], [-11.33, 0.727, -2.313], [0.0, 2.907, -2.313], [-8.812, 0.727, -2.313], [-10.071, 2.907, -2.313], [-6.294, 0.727, -2.313], [-7.553, 2.907, -2.313], [-2.518, 1.454, -1.799], [-3.777, 3.634, -1.799], [0.0, 1.454, -1.799], [-1.259, 3.634, -1.799], [-10.071, 1.454, -1.799], [-11.33, 3.634, -1.799], [-7.553, 1.454, -1.799], [-8.812, 3.634, -1.799], [-5.036, 1.454, -1.799], [-6.294, 3.634, -1.799], [-2.518, 1.454, -0.257], [-3.777, 3.634, -0.257], [0.0, 1.454, -0.257], [-1.259, 3.634, -0.257], [-10.071, 1.454, -0.257], [-11.33, 3.634, -0.257], [-7.553, 1.454, -0.257], [-8.812, 3.634, -0.257], [-5.036, 1.454, -0.257], [-6.294, 3.634, -0.257], [-1.259, 2.18, 0.257], [-2.518, 4.361, 0.257], [-11.33, 2.18, 0.257], [0.0, 4.361, 0.257], [-8.812, 2.18, 0.257], [-10.071, 4.361, 0.257], [-6.294, 2.18, 0.257], [-7.553, 4.361, 0.257], [-3.777, 2.18, 0.257], [-5.036, 4.361, 0.257], [-1.259, 2.18, 1.799], [-2.518, 4.361, 1.799], [-11.33, 2.18, 1.799], [0.0, 4.361, 1.799], [-8.812, 2.18, 1.799], [-10.071, 4.361, 1.799], [-6.294, 2.18, 1.799], [-7.553, 4.361, 1.799], [-3.777, 2.18, 1.799], [-5.036, 4.361, 1.799], [0.0, 2.907, 2.313], [-1.259, 0.727, 2.313], [-10.071, 2.907, 2.313], [-11.33, 0.727, 2.313], [-7.553, 2.907, 2.313], [-8.812, 0.727, 2.313], [-5.036, 2.907, 2.313], [-6.294, 0.727, 2.313], [-2.518, 2.907, 2.313], [-3.777, 0.727, 2.313], [0.002, 2.91, 3.857], [-1.256, 0.728, 3.854], [-10.072, 2.907, 3.856], [-11.328, 0.728, 3.855], [-7.555, 2.91, 3.854], [-8.808, 0.728, 3.854], [-5.036, 2.91, 3.852], [-6.294, 0.728, 3.855], [-2.518, 2.91, 3.854], [-3.776, 0.73, 3.855], [-2.515, 1.457, 4.366], [-3.778, 3.636, 4.365], [-8.814, 3.636, 4.368], [-11.328, 3.636, 4.373], [-6.295, 3.634, 4.366], [-7.551, 1.457, 4.367], [-1.259, 3.636, 4.366], [0.002, 1.454, 4.368], [-5.035, 1.458, 4.368], [-10.068, 1.452, 4.368], [-2.52, 1.458, 5.907], [-3.773, 3.637, 5.906], [-7.553, 1.458, 5.905], [-6.295, 3.636, 5.906], [-8.81, 3.637, 5.909], [-1.256, 3.637, 5.906], [-11.328, 3.634, 5.919], [-12.589, 1.454, 5.911], [-10.069, 1.453, 5.911], [-5.037, 1.458, 5.912], [-1.262, 2.185, 6.416], [-8.809, 2.184, 6.419], [-3.774, 2.186, 6.426], [-2.514, 0.004, 6.42], [-7.552, 4.366, 6.42], [-5.034, -0.0, 6.419], [-6.3, 2.185, 6.424], [-11.329, 2.172, 6.427], [-10.067, 4.362, 6.431], [-12.589, 4.362, 6.43], [-8.81, 2.186, 7.957], [-1.262, 2.188, 7.954], [-2.521, 0.009, 7.959], [-7.553, 0.007, 7.958], [-5.035, 0.0, 7.956], [-3.774, 2.187, 7.972], [-11.329, 2.164, 7.972], [-6.3, 2.187, 7.97], [-10.068, 4.357, 7.981], [-12.592, 4.358, 7.98], [-10.073, 2.892, 8.471], [-12.586, 2.892, 8.469], [-5.038, 2.893, 8.488], [-8.801, 0.744, 8.48], [-3.783, 0.73, 8.468], [-6.29, 0.729, 8.464], [-1.271, 0.746, 8.478], [-7.563, 2.932, 8.496], [-2.51, 2.931, 8.494], [-11.33, 0.696, 8.513], [-5.039, 2.821, 9.857], [-10.069, 2.852, 9.857], [-12.59, 2.854, 9.856], [-8.786, 0.806, 9.871], [-1.283, 0.806, 9.87], [-6.249, 0.693, 9.852], [-3.827, 0.692, 9.854], [-7.595, 3.046, 9.904], [-2.477, 3.048, 9.902], [-11.33, 0.555, 9.929], [-7.329, 1.633, 10.992], [-2.748, 1.634, 10.991], [-11.332, 1.985, 11.005], [-5.041, 4.113, 11.345], [-9.244, 3.91, 11.418], [-0.836, 3.907, 11.417], [-7.176, 1.741, 14.008], [-2.902, 1.741, 14.009], [-11.335, 1.794, 14.009], [-5.038, 3.912, 14.633], [-9.248, 3.948, 14.658], [-0.832, 3.95, 14.66], [-2.943, 3.932, 16.262], [-7.133, 3.929, 16.257], [-11.336, 3.949, 16.27], [-5.034, 1.753, 16.953], [-9.242, 1.758, 16.966], [-0.843, 1.76, 16.973], [-2.946, 3.943, 19.322], [-7.137, 3.936, 19.301], [-11.327, 3.938, 19.309], [-5.038, 1.764, 20.012], [-9.232, 1.747, 20.005], [-0.846, 1.766, 20.017], [-2.942, 1.783, 21.64], [-7.148, 1.746, 21.614], [-11.321, 1.747, 21.616]]}}], "run_times": ["structure search with the learned potential PET-MAD (256 atoms): 1,197 s on 16 vCPUs (Intel Xeon).", "r²SCAN relaxation in our DFT code (256 atoms): 1,302 s on 16 vCPUs (Intel Xeon).", "r²SCAN single point in our DFT code (256 atoms): 710 s on 16 vCPUs (Intel Xeon)."]}